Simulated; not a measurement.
{"series": "N going under Cu(100)", "what_changes": "the coverage", "about": "These values are gathered from the members' own records, and the series may have further members that aren't given here. A pair of members is compared in the methods that have both. The methods disagree on it if two put it in opposite orders, each by more than any stated margin, and it's otherwise too close to tell if one is within that margin. Signs are counted likewise. A percentage is null where the mean size is within the margin. Agreement between methods doesn't show that they're right.", "quantities": [{"quantity": "the shallow state's energy over that on the face, in eV", "methods_and_checks": ["Plane-wave PAW DFT in VASP 6.6.1, with its usual datasets at 450 eV. rev-vdW-DF2 made the structures, from the proposals of the learned potential PET-MAD. RPBE, BEEF-vdW and r²SCAN+rVV10 are single points on those, with all lengths scaled to each one's own lattice. The face is an ideal one, in a small cell with no other defect, and energies are electronic unless they say otherwise. The shallow zone is the first 2 to 3 Å under the face, and the deep one the next as many. The values are for one atom going under, while any others stay on the face. Our check against measurements, mostly quoted ones, had only lone atoms in pure metals, with no halogen and only two on a lattice site. It added the interstitials' zero-point energies. For the deepest H's energy against the enthalpy of solution in the bulk, in 14 cases (H), rev-vdW-DF2 was off by a mean 0.11 eV (24% of their mean size), and by 21% in the changes between them, which met our mark. The first figure is 42% in RPBE, 52% in BEEF-vdW and 23% in r²SCAN+rVV10. For the face's state against the deepest, beside the enthalpy of segregation, in 15 cases (C, S, Si and H), rev-vdW-DF2 was off by a mean 0.29 eV (23% of their mean size), and by 56% in the changes between them, which missed our mark. The first figure is 25% in RPBE, 25% in BEEF-vdW and 30% in r²SCAN+rVV10. Those on a lattice site were off by 0.70 eV (50%) and 0.75 eV (79%), against measurements that we had marked beforehand as weak. For the barriers against measured ones, most of which are of diffusion in the bulk and were set beside the inner hop's, in 15 cases (C, H, N and O), rev-vdW-DF2 was off by a mean 0.24 eV (18% of their mean size), and by 34% in the changes between them, which missed our mark. The first figure is 17% in RPBE, 19% in BEEF-vdW and 19% in r²SCAN+rVV10."], "members": [{"member": "1.7 on each nm²", "rev-vdW-DF2": 1.72, "RPBE": 1.72, "BEEF-vdW": 1.6, "r²SCAN+rVV10": 1.96}, {"member": "5.1 on each nm²", "note": "The state on the face isn't the lowest that was found. A structure with two guests bonded lies 0.91 eV lower, in rev-vdW-DF2 on the structures' mesh, and such structures weren't sought for themselves.", "rev-vdW-DF2": 0.88, "RPBE": 1.0, "BEEF-vdW": 0.84, "r²SCAN+rVV10": 0.97}], "agreement": {"margin": 0.05, "all methods": {"on_each_member's_sign": {"agree": 2, "disagree": 0}, "on_each_pair's_order": {"agree": 1, "disagree": 0}}, "RPBE against rev-vdW-DF2": {"on_each_member's_sign": {"agree": 2, "disagree": 0}, "on_each_pair's_order": {"agree": 1, "disagree": 0}, "mean_difference": 0.06, "mean_absolute_difference_as_percent_of_the_mean_size": 4.6, "mean_absolute_difference_in_changes_between_members_as_percent_of_their_mean_size": 14.3}, "BEEF-vdW against rev-vdW-DF2": {"on_each_member's_sign": {"agree": 2, "disagree": 0}, "on_each_pair's_order": {"agree": 1, "disagree": 0}, "mean_difference": -0.08, "mean_absolute_difference_as_percent_of_the_mean_size": 6.2, "mean_absolute_difference_in_changes_between_members_as_percent_of_their_mean_size": 9.5}, "r²SCAN+rVV10 against rev-vdW-DF2": {"on_each_member's_sign": {"agree": 2, "disagree": 0}, "on_each_pair's_order": {"agree": 1, "disagree": 0}, "mean_difference": 0.165, "mean_absolute_difference_as_percent_of_the_mean_size": 12.7, "mean_absolute_difference_in_changes_between_members_as_percent_of_their_mean_size": 17.9}}}, {"quantity": "the deep state's energy over that on the face, in eV", "methods_and_checks": ["Plane-wave PAW DFT in VASP 6.6.1, with its usual datasets at 450 eV. rev-vdW-DF2 made the structures, from the proposals of the learned potential PET-MAD. RPBE, BEEF-vdW and r²SCAN+rVV10 are single points on those, with all lengths scaled to each one's own lattice. The face is an ideal one, in a small cell with no other defect, and energies are electronic unless they say otherwise. The shallow zone is the first 2 to 3 Å under the face, and the deep one the next as many. The values are for one atom going under, while any others stay on the face. Our check against measurements, mostly quoted ones, had only lone atoms in pure metals, with no halogen and only two on a lattice site. It added the interstitials' zero-point energies. For the deepest H's energy against the enthalpy of solution in the bulk, in 14 cases (H), rev-vdW-DF2 was off by a mean 0.11 eV (24% of their mean size), and by 21% in the changes between them, which met our mark. The first figure is 42% in RPBE, 52% in BEEF-vdW and 23% in r²SCAN+rVV10. For the face's state against the deepest, beside the enthalpy of segregation, in 15 cases (C, S, Si and H), rev-vdW-DF2 was off by a mean 0.29 eV (23% of their mean size), and by 56% in the changes between them, which missed our mark. The first figure is 25% in RPBE, 25% in BEEF-vdW and 30% in r²SCAN+rVV10. Those on a lattice site were off by 0.70 eV (50%) and 0.75 eV (79%), against measurements that we had marked beforehand as weak. For the barriers against measured ones, most of which are of diffusion in the bulk and were set beside the inner hop's, in 15 cases (C, H, N and O), rev-vdW-DF2 was off by a mean 0.24 eV (18% of their mean size), and by 34% in the changes between them, which missed our mark. The first figure is 17% in RPBE, 19% in BEEF-vdW and 19% in r²SCAN+rVV10."], "members": [{"member": "1.7 on each nm²", "rev-vdW-DF2": 1.33, "RPBE": 1.3, "BEEF-vdW": 1.19, "r²SCAN+rVV10": 1.54}, {"member": "5.1 on each nm²", "note": "The state on the face isn't the lowest that was found. A structure with two guests bonded lies 0.91 eV lower, in rev-vdW-DF2 on the structures' mesh, and such structures weren't sought for themselves.", "rev-vdW-DF2": 1.11, "RPBE": 1.2, "BEEF-vdW": 1.06, "r²SCAN+rVV10": 1.19}], "agreement": {"margin": 0.05, "all methods": {"on_each_member's_sign": {"agree": 2, "disagree": 0}, "on_each_pair's_order": {"agree": 1, "disagree": 0}}, "RPBE against rev-vdW-DF2": {"on_each_member's_sign": {"agree": 2, "disagree": 0}, "on_each_pair's_order": {"agree": 1, "disagree": 0}, "mean_difference": 0.03, "mean_absolute_difference_as_percent_of_the_mean_size": 4.9, "mean_absolute_difference_in_changes_between_members_as_percent_of_their_mean_size": 54.5}, "BEEF-vdW against rev-vdW-DF2": {"on_each_member's_sign": {"agree": 2, "disagree": 0}, "on_each_pair's_order": {"agree": 1, "disagree": 0}, "mean_difference": -0.095, "mean_absolute_difference_as_percent_of_the_mean_size": 7.8, "mean_absolute_difference_in_changes_between_members_as_percent_of_their_mean_size": 40.9}, "r²SCAN+rVV10 against rev-vdW-DF2": {"on_each_member's_sign": {"agree": 2, "disagree": 0}, "on_each_pair's_order": {"agree": 1, "disagree": 0}, "mean_difference": 0.145, "mean_absolute_difference_as_percent_of_the_mean_size": 11.9, "mean_absolute_difference_in_changes_between_members_as_percent_of_their_mean_size": 59.1}}}, {"quantity": "the barrier from the face to the shallow state, in eV", "methods_and_checks": ["Plane-wave PAW DFT in VASP 6.6.1, with its usual datasets at 450 eV. rev-vdW-DF2 made the structures, from the proposals of the learned potential PET-MAD. RPBE, BEEF-vdW and r²SCAN+rVV10 are single points on those, with all lengths scaled to each one's own lattice. The face is an ideal one, in a small cell with no other defect, and energies are electronic unless they say otherwise. The shallow zone is the first 2 to 3 Å under the face, and the deep one the next as many. The values are for one atom going under, while any others stay on the face. Our check against measurements, mostly quoted ones, had only lone atoms in pure metals, with no halogen and only two on a lattice site. It added the interstitials' zero-point energies. For the deepest H's energy against the enthalpy of solution in the bulk, in 14 cases (H), rev-vdW-DF2 was off by a mean 0.11 eV (24% of their mean size), and by 21% in the changes between them, which met our mark. The first figure is 42% in RPBE, 52% in BEEF-vdW and 23% in r²SCAN+rVV10. For the face's state against the deepest, beside the enthalpy of segregation, in 15 cases (C, S, Si and H), rev-vdW-DF2 was off by a mean 0.29 eV (23% of their mean size), and by 56% in the changes between them, which missed our mark. The first figure is 25% in RPBE, 25% in BEEF-vdW and 30% in r²SCAN+rVV10. Those on a lattice site were off by 0.70 eV (50%) and 0.75 eV (79%), against measurements that we had marked beforehand as weak. For the barriers against measured ones, most of which are of diffusion in the bulk and were set beside the inner hop's, in 15 cases (C, H, N and O), rev-vdW-DF2 was off by a mean 0.24 eV (18% of their mean size), and by 34% in the changes between them, which missed our mark. The first figure is 17% in RPBE, 19% in BEEF-vdW and 19% in r²SCAN+rVV10."], "members": [{"member": "1.7 on each nm²", "rev-vdW-DF2": 1.82, "RPBE": 1.81, "BEEF-vdW": 1.68, "r²SCAN+rVV10": 2.05}, {"member": "5.1 on each nm²", "note": "The state on the face isn't the lowest that was found. A structure with two guests bonded lies 0.91 eV lower, in rev-vdW-DF2 on the structures' mesh, and such structures weren't sought for themselves.", "rev-vdW-DF2": 1.37, "RPBE": 1.48, "BEEF-vdW": 1.31, "r²SCAN+rVV10": 1.48}], "agreement": {"margin": 0.05, "all methods": {"on_each_member's_sign": {"agree": 2, "disagree": 0}, "on_each_pair's_order": {"agree": 1, "disagree": 0}}, "RPBE against rev-vdW-DF2": {"on_each_member's_sign": {"agree": 2, "disagree": 0}, "on_each_pair's_order": {"agree": 1, "disagree": 0}, "mean_difference": 0.05, "mean_absolute_difference_as_percent_of_the_mean_size": 3.8, "mean_absolute_difference_in_changes_between_members_as_percent_of_their_mean_size": 26.7}, "BEEF-vdW against rev-vdW-DF2": {"on_each_member's_sign": {"agree": 2, "disagree": 0}, "on_each_pair's_order": {"agree": 1, "disagree": 0}, "mean_difference": -0.1, "mean_absolute_difference_as_percent_of_the_mean_size": 6.3, "mean_absolute_difference_in_changes_between_members_as_percent_of_their_mean_size": 17.8}, "r²SCAN+rVV10 against rev-vdW-DF2": {"on_each_member's_sign": {"agree": 2, "disagree": 0}, "on_each_pair's_order": {"agree": 1, "disagree": 0}, "mean_difference": 0.17, "mean_absolute_difference_as_percent_of_the_mean_size": 10.7, "mean_absolute_difference_in_changes_between_members_as_percent_of_their_mean_size": 26.7}}}]}